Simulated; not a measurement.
{"material": "amorphous As₂₁Se₇₉", "nominal_atomic_percent": {"As": 21.0, "Se": 79.0}, "how_its_cells_were_made": "A learned potential (a NEP) cooled 6 melts of about 100 atoms (starting temperature 1200 K) at 0.7 K/ps, under 0.3 GPa, and another, PET-MAD, annealed them. VASP, in r²SCAN+rVV10 without spin, then relaxed each glass's atoms and volume at 0 K. The melts were cooled under a load, which was chosen to bring six trial glasses near their measured densities. So fast a quench leaves more disorder than a real glass has, and the composition may really crystallise or unmix.", "cell": "Number 5 of 6. One cell's values scatter about the glass's.", "atoms_in_the_cell": {"As": 22, "Se": 81}, "structure": {"method": "A learned potential's quench, last relaxed in r²SCAN+rVV10 by our DFT code.", "cubic_cell_side_angstrom": 14.664, "positions_angstrom": {"As": [[5.23, 2.71, 12.58], [1.12, 6.57, 11.91], [7.34, 7.3, 5.1], [6.76, 3.43, 8.16], [3.75, 1.93, 9.35], [1.87, 3.99, 13.56], [0.88, 9.86, 11.97], [13.86, 13.67, 12.75], [1.83, 13.62, 9.99], [11.9, 14.29, 3.3], [2.41, 5.5, 4.77], [2.41, 9.05, 4.19], [6.97, 1.06, 3.85], [7.94, 7.04, 8.74], [6.91, 11.92, 5.97], [4.65, 0.69, 0.81], [6.3, 11.7, 13.57], [10.21, 5.25, 6.33], [13.35, 10.72, 0.02], [11.84, 3.14, 3.89], [10.09, 3.78, 9.42], [10.42, 9.63, 1.44]], "Se": [[4.61, 0.42, 12.7], [8.09, 13.56, 11.27], [4.68, 9.83, 4.56], [9.81, 7.75, 10.05], [6.3, 0.63, 6.19], [6.65, 7.13, 2.86], [2.82, 7.03, 2.96], [11.64, 7.09, 8.69], [11.04, 7.6, 6.49], [8.32, 2.42, 1.3], [0.75, 11.93, 3.57], [3.72, 13.11, 6.87], [13.21, 10.43, 12.3], [7.04, 8.97, 9.94], [0.09, 5.23, 9.34], [13.61, 5.92, 12.76], [8.68, 10.38, 6.59], [13.77, 1.41, 13.28], [7.25, 5.02, 9.96], [10.47, 12.44, 3.91], [4.12, 10.56, 13.6], [1.65, 11.31, 9.33], [5.42, 8.31, 6.18], [13.01, 4.58, 10.85], [12.42, 4.27, 6.74], [7.78, 9.83, 13.57], [13.48, 13.28, 7.64], [12.05, 2.66, 8.44], [14.04, 7.16, 4.17], [1.25, 8.22, 13.72], [0.58, 8.24, 10.21], [8.6, 9.28, 4.51], [4.21, 6.93, 10.91], [12.0, 2.37, 1.54], [9.11, 5.19, 13.13], [2.07, 7.08, 6.58], [14.38, 7.59, 6.43], [4.69, 9.0, 9.86], [11.09, 11.52, 0.15], [4.63, 9.23, 0.77], [10.03, 12.25, 11.34], [10.94, 8.15, 14.27], [11.19, 13.53, 7.98], [10.78, 0.38, 1.3], [8.97, 2.45, 7.82], [8.03, 9.9, 1.26], [3.91, 3.29, 7.37], [7.14, 4.44, 1.01], [0.98, 2.22, 12.14], [6.96, 1.1, 14.57], [0.52, 3.86, 0.85], [13.54, 10.43, 3.44], [1.52, 13.28, 12.36], [5.71, 6.75, 12.71], [8.14, 13.91, 6.59], [10.42, 11.6, 9.12], [6.14, 1.62, 9.6], [1.59, 2.77, 6.83], [9.82, 2.21, 11.26], [10.82, 1.19, 4.8], [1.56, 2.2, 2.23], [14.28, 14.52, 9.51], [5.9, 4.86, 3.0], [5.44, 11.9, 7.9], [7.06, 13.54, 2.74], [4.51, 6.93, 0.01], [2.16, 10.56, 2.27], [0.56, 2.85, 8.86], [2.07, 0.42, 0.94], [4.03, 3.47, 14.61], [3.51, 3.67, 11.03], [14.31, 12.96, 0.35], [6.3, 12.03, 11.19], [10.87, 3.48, 12.9], [1.85, 11.67, 6.97], [9.95, 4.7, 4.0], [12.11, 11.23, 5.09], [9.66, 6.27, 0.42], [4.91, 1.91, 3.08], [4.9, 13.19, 2.0], [0.11, 4.94, 4.3]]}}, "density": {"method": "The volume that VASP's r²SCAN+rVV10 gave after the learned potential's quench.", "known_error": "It was about 4% under the measured density in 32 chalcogenide glasses and films.", "g_per_cm3": 4.24}, "thermal_conductivity": {"method": "Calculated by the harmonic theory of Allen and Feldman, in r²SCAN+rVV10 without spin, by our plane-wave PAW DFT code. That relaxed the cell's atoms again at its volume, to 0.003 eV/Å, and found its force constants by perturbation theory, at 300 eV and Γ. They were interpolated to 4×4×4 wavevectors. The long-ranged forces of the Born charges are left out in this cell, where the filled and empty levels at that k-point, which may be a defect's, lie within 0.5 eV, and the levels there are smeared by 0.05 eV. A mode's diffusivity sums its couplings to the others by the heat flux, and we gave that sum's delta function a Gaussian's standard deviation of 0.35 meV, which is four spacings of the lower half of the modes. The modes have Bose–Einstein statistics, and the structure is frozen at every temperature. Anharmonicity, the long free paths of sound waves, any electrons' heat and a film's interfaces are left out.", "known_error": "It usually reads low, and it failed its check on changes. For about 35 chalcogenide glasses and films at room temperature, it gave a median of about 0.75 of the measured value, and 0.6 to 1.15 for eight in ten. Most bulk selenides read about 0.7, as did Ge₂Sb₂Te₅, the best-measured film, while one laboratory's films and two Te-rich glasses mostly read high. It followed the changes among bulk Ge–Ga–Se glasses, but among like tellurides it did worse than assuming none. Other temperatures are unchecked, and many such glasses soften or crystallise below 600 K.", "at_300_k_w_per_m_k": 0.126, "along_x_y_and_z_at_300_k_w_per_m_k": [0.139, 0.128, 0.111], "by_temperature_w_per_m_k": {"100 K": 0.115, "150 K": 0.121, "200 K": 0.124, "250 K": 0.125, "300 K": 0.126, "400 K": 0.127, "500 K": 0.127, "600 K": 0.127}}, "run_times": ["r²SCAN+rVV10 relaxation, perturbation theory and Allen–Feldman sums in our DFT code (103 atoms): 1,142 s on 16 vCPUs (AMD EPYC)."]}